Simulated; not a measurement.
{"formula": "K4GeO4", "space_group": "P2_1/c", "property": "relaxed structure and formation energy", "method": {"name": "r²SCAN", "program": "dft", "known_error": "On oxides and halides in our tests, it missed measured formation enthalpies by 0.07 eV per atom and volumes by 1% on average. Its competing phases and elements may have used any of our builds. Put on one zero, their energies agreed within 0.13 meV per atom in nine of ten, but about one magnetic run in fifty ended in another state."}, "notes": ["The hull is built from a list of measured and predicted phases of these elements, in the same method. Most of those were relaxed by a learned potential and then loosely by DFT, which in a few left the potential's cell as it was.", "A label such as K1 counts that element's sites, in the structure's order.", "The formation energy is relative to bcc K, diamond Ge and O₂ molecules.", "The gap in r²SCAN is typically 20 to 30% too narrow, by our tests."], "structure": {"cell": {"a": 10.436, "b": 6.548, "c": 10.475, "beta": 111.76}, "sites": [["K", "4e", 0.0599, 0.0903, 0.197], ["K", "4e", 0.1627, 0.6057, 0.0831], ["K", "4e", 0.3672, 0.6708, 0.8884], ["K", "4e", 0.4298, 0.1999, 0.7977], ["Ge", "4e", 0.2415, 0.1341, 0.9903], ["O", "4e", 0.0784, 0.2602, 0.4673], ["O", "4e", 0.2227, 0.4981, 0.3369], ["O", "4e", 0.3039, 0.5315, 0.6357], ["O", "4e", 0.362, 0.1619, 0.5186]], "relaxed_in": "r²SCAN", "before_relaxation": {"source": "a measured one from the Crystallography Open Database", "space_group": "P2_1/c", "cell": {"a": 10.476, "b": 6.46, "c": 10.481, "beta": 112.29}, "sites": [["K", "4e", 0.0572, 0.0949, 0.1951], ["K", "4e", 0.1603, 0.6107, 0.0873], ["K", "4e", 0.3654, 0.6565, 0.8934], ["K", "4e", 0.4396, 0.1745, 0.8068], ["Ge", "4e", 0.2462, 0.1318, 0.9962], ["O", "4e", 0.0837, 0.2493, 0.465], ["O", "4e", 0.2264, 0.516, 0.3497], ["O", "4e", 0.2995, 0.5285, 0.6416], ["O", "4e", 0.3705, 0.1693, 0.5215]]}}, "values": {"formation_energy_eV_per_atom": -1.819, "energy_above_hull_meV_per_atom": 0, "cohesive_energy_eV_per_atom": 3.89, "band_gap_eV": 3.51, "gap_is_direct": false, "least_direct_gap_eV": 3.56, "density_g_per_cm3": 2.93, "volume_Å3_per_atom": 18.47, "magnetic_order": "none", "dimensions_of_bonding": 3, "is_polar": false, "nearest_neighbours_Å": {"Ge–O": 1.77, "K–O": 2.58}, "neighbours": {"K1": "6 O at 2.67 to 3.21 Å [1 more O at 3.69 Å]", "K2": "5 O at 2.58 to 2.98 Å [distorted KO₅ square pyramid]", "K3": "4 O (2 at 2.58, 1 at 2.63 and 1 at 2.64 Å) [KO₄, with angles of 91 to 134°; 1 more O at 3.49 Å]", "K4": "5 O at 2.68 to 2.83 Å", "Ge": "4 O (2 at 1.77 and 2 at 1.78 Å) [GeO₄ tetrahedron]", "O1, O2, O3 and O4": "1 Ge at 1.77 to 1.78 Å and 5 K at 2.58 to 3.21 Å"}, "shortest_distances_of_other_pairs_Å": {"K–Ge": 3.27, "K–K": 3.29}, "lowest_mixture_of_other_formulas": [{"formula": "K6Ge2O7", "space_group": "P2_1/c", "share_of_atoms": 0.833, "formation_energy_eV_per_atom": -1.876, "structure_is_from": "the Materials Project"}, {"formula": "K2O", "space_group": "Fm-3m", "share_of_atoms": 0.167, "formation_energy_eV_per_atom": -1.167, "structure_is_from": "the Materials Project"}], "energy_above_that_mixture_meV_per_atom": -61}, "measured": ["Measured at an unlisted temperature: a = 10.476 Å, b = 6.460 Å, c = 10.481 Å and β = 112.29° (Zeitschrift für Naturforschung B 56, 1245, 2001; COD 7222589). The relaxed volume is 1.3% larger. In the measured cell, the relaxed fractional coordinates put every atom within 0.20 Å of its measured place.", "Measured: volume 18.23 Å³/atom (diffraction)."], "notes_on_the_results": {"notes": ["DFT reaches this structure both by itself and after a learned potential has taken the relaxation's first steps. No distortion of lower symmetry was looked for, except any that an order of spins or orbitals brings, so the crystal may be unstable against one.", "Another structure of this formula, a measured one (COD 1536134) in space group P-1, is level with the crystal, and has nearly the same volume.", "The relaxed crystal is itself among the listed phases, one from the Materials Project, and the Materials Project or the COD lists a sample in its space group.", "No moments survive from a start with parallel spins.", "The band gap is indirect, from a point near k = (0.5, 0.43, 0) to Γ. The least direct gap lies at Γ. Here k is in the reciprocal axes of the conventional cell."]}, "run_times": {"relaxation_and_ground_state": ["The learned potential PET-MAD, first guess at the structure, which DFT may not use (36 atoms): 14 s on 4 vCPUs (AMD EPYC).", "r²SCAN single point, 3 runs (36 atoms): from 12 s (18 k-points, spin-polarised) to 16 s (60 k-points) on 16 vCPUs (AMD EPYC), summing to 43 s.", "r²SCAN relaxation, 2 runs (36 atoms, 4 steps): 12 s (18 k-points) and 12 s (12 k-points) on 16 vCPUs (AMD EPYC).", "r²SCAN single point with band energies, 3 runs (36 atoms, 18 k-points): from 12 s (bands at 10 k-points) to 22 s (bands at 47 k-points) on 16 vCPUs (AMD EPYC), summing to 49 s.", "Together these used 32 vCPU-minutes."]}}